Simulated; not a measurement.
{"formula": "Zr2Ru3Al", "space_group": "P4/mmm", "property": "Mössbauer parameters", "of": {"nucleus": "99Ru"}, "method": {"name": "r²SCAN", "program": "dft", "known_error": "In our tests its isomer shifts missed 11 measured ones by 0.06 mm/s on average, of a range of 1.9."}, "notes": ["The parameters are for atoms at rest. Velocities are for the γ ray of 89.4 keV. The coupling is eQVzz, for the excited level's tabulated quadrupole moment Q of +231 mb (Stone, IAEA, INDC(NDS)-0833, 2021). A site's number counts its element's sites in the structure's order.", "The isomer shift is against Ru metal, from the density at the nucleus by a straight line that is fitted to the measured shifts of 11 sites. Four of those are complex ions, which we calculated in salts of our own choice. We haven't compared this nucleus's calculated couplings with measured ones."], "values": {"sites": {"Ru1": {"isomer_shift_mm_per_s": -0.02, "quadrupole_coupling_mm_per_s": 0.09, "Vzz_1e21_V_per_m2": 1.13, "asymmetry": 0, "Vzz_axis": "along c"}, "Ru2": {"isomer_shift_mm_per_s": -0.29, "quadrupole_coupling_mm_per_s": -0.42, "Vzz_1e21_V_per_m2": -5.46, "asymmetry": 0, "Vzz_axis": "along c (towards a neighbouring Ru)"}}, "mean_isomer_shift_mm_per_s": -0.2}, "structure": {"cell": {"a": 3.196, "c": 9.404}, "sites": [["Zr", "2g", 0, 0, 0.1777], ["Ru", "1c", 0.5, 0.5, 0], ["Ru", "2h", 0.5, 0.5, 0.3464], ["Al", "1b", 0, 0, 0.5]], "relaxed_in": "r²SCAN", "starting_structure": "a calculated one from the Alexandria database"}, "ground_state": {"method": "r²SCAN", "program": "dft", "energy_above_hull_meV_per_atom": 26, "magnetic_order": "none"}, "notes_on_the_results": {"notes": ["At Ru1, a coarser mesh of k-points changes the quadrupole coupling by 0.01 mm/s.", "By Löwdin's projections, Ru1's d orbitals hold 7.43 electrons, and dxy + dx²−y² − (dxz + dyz)/2 − dz² is +0.03, with z along the axis of Vzz; Ru2's d orbitals hold 7.52 electrons, and dxy + dx²−y² − (dxz + dyz)/2 − dz² is −0.09, with z along the axis of Vzz. These counts move charge from anions to cations, so they compare only between sites with like neighbours, and to about 0.03 electron. A positive imbalance makes Vzz more positive, but uneven p orbitals, which aren't counted, often outweigh it."]}, "run_times": {"this_property": ["r²SCAN single point with electric field gradients (6 atoms, 3,888 k-points): 9 s on 16 vCPUs (AMD EPYC).", "r²SCAN single point with electric field gradients (6 atoms, 1,960 k-points): 17 s on 4 vCPUs (AMD EPYC).", "r²SCAN single point (6 atoms, 968 k-points): 13 s on 4 vCPUs (AMD EPYC).", "Together these used 4.4 vCPU-minutes."]}}